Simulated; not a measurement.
{"formula": "BaCoO2", "space_group": "P3_121", "property": "surface energy and band edges", "of": {"face": "(0 1 -1 1)", "termination": "half a plane of O, with half a plane of Ba at 0.68 Å, half a plane of O at 1.35 Å and Co at 1.69 Å beneath it as cut"}, "method": {"name": "r²SCAN+U (U = 2.3 eV on Co) on a slab, with HSE06 for the band edges that are marked so", "program": "dft", "known_error": "Magnets with a gap are untested, and on ten faces of other crystals ionisation energies were on average 0.8 eV too low in r²SCAN and 0.4 eV off in HSE06, and up to 1.7 and 1.1 too low. No slab in those tests had a U."}, "notes": ["The slab was started in the crystal's magnetic order, and no other was tried at the face.", "The band edges are the crystal's own, and leave out the face's states in the gap.", "The moments are sizes, for each element's outermost atoms, however deep those lie. Each is within a sphere whose radius is about 0.4 of its atom's shortest bond, so a change in that bond at the face changes the value by that alone.", "The cut isn't flat, but goes round some atoms.", "The cut breaks 16.1 Ba–O (2.67 to 3.26 Å) and 4.0 Co–O (1.93 to 2.02 Å) bonds per nm², for the two new faces together.", "The slab is bare and stoichiometric. A learned potential (PET-OMat) chose its cut and starting positions, from which r²SCAN+U relaxed it, with its middle held. A reconstruction may have been missed.", "The remaining notes are on the crystal's structure and ground state.", "In our tests on oxides, the gap in r²SCAN with a U missed measured ones by 0.5 eV on average, and was about as often too wide as too narrow.", "r²SCAN+U can choose the wrong magnetic order, or give one to a crystal that really has none."], "caution": "Some of these results are doubtful; see the notes after them.", "structure": {"cell": {"a": 5.886, "c": 6.731}, "sites": [["Ba", "3a", 0.346, 0, "1/3"], ["Co", "3b", 0.4152, 0, "5/6"], ["O", "6c", 0.1258, 0.7001, 0.959]], "relaxed_in": "r²SCAN+U (U = 2.3 eV on Co)", "starting_structure": "a calculated one from the Materials Project", "slab": {"atoms": 120, "thickness_A": 20.3, "surface_cell": {"a": 5.89, "b": 16.89, "gamma": 90.0}}}, "values": {"surface_energy_J_per_m2": 0.81, "ionisation_energy_eV": 3.54, "electron_affinity_eV": 1.63, "ionisation_energy_hse06_eV": 4.03, "electron_affinity_hse06_eV": 1.28, "gap_at_face_eV": 1.71, "filled_surface_states_above_valence_top_eV": 0.2, "tensile_surface_stress_averaged_over_directions_N_per_m": 0.6, "outer_atoms_move_out_from_slab_middle_A": {"O": -0.46}, "moment_within_spheres_of_topmost_atoms_μB": {"Co": 2.31}, "their_moment_within_spheres_in_the_crystal_μB": {"Co": 2.38}}, "ground_state": {"method": "r²SCAN+U", "program": "dft", "energy_above_hull_meV_per_atom": 0, "magnetic_order": "antiferromagnetic"}, "notes_on_the_results": {"notes": ["Those differ slightly, which adds to the error of any difference between the runs, and can by itself fail a check.", "In HSE06 the crystal and the slab may have their open shells in different states, so its band edges are less sure.", "In the slab's middle, the orbitals that have a U started from the crystal's own filling. Near its faces they went on from a thinner slab's, which had started from that too. The free atoms were slightly shaken. Some or all of the outer Co ions ended in another filling than the crystal's. The outer ions' other fillings weren't searched, and one may lie lower.", "Another cut of this face gives 0.96 J/m²."]}, "run_times": {"this_property": ["The learned potential PET-OMat, first guess at the structure, which DFT may not use (24 atoms): 13 s on 4 vCPUs (Intel Xeon).", "The learned potential PET-OMat, screening and relaxations of candidate slabs, 4 runs: from 76 s (at most 96 atoms, 1 face) to 4.2 min (at most 96 atoms, 10 faces) on 16 vCPUs (AMD EPYC), summing to 11 min.", "r²SCAN+U relaxation in a fixed cell, 14 runs (spin-polarised): from 33 s (24 atoms, 36 k-points, 5 steps) to 14 min (144 atoms, 3 k-points, cell with vacuum, 6 steps) on 16 vCPUs, summing to 90 min.", "r²SCAN+U single point, 3 runs (24 atoms, spin-polarised): from 40 s (36 k-points) to 1.7 min (48 k-points) on 4 vCPUs, summing to 3.0 min.", "r²SCAN+U single point, 19 runs (spin-polarised, cell with vacuum): from 26 s (48 atoms, 3 k-points) to 8.7 min (120 atoms, 8 k-points) on 16 vCPUs, summing to 53 min.", "r²SCAN+U single point with band energies, 6 runs (spin-polarised, cell with vacuum): from 9.0 min (72 atoms, 8 k-points, bands at 22 k-points) to 55 min (120 atoms, 8 k-points, bands at 22 k-points) on 16 vCPUs (Intel Xeon), summing to 2.5 h.", "r²SCAN+U single point with band energies (24 atoms, 36 k-points, bands at 1 k-point, spin-polarised): 35 s on 4 vCPUs (Intel Xeon).", "HSE06 single point (24 atoms, 36 k-points, spin-polarised): 77 s on 16 vCPUs (Intel Xeon).", "HSE06 single point, out of memory (96 atoms, 3 k-points, spin-polarised, cell with vacuum): 11 s on 16 vCPUs (AMD EPYC).", "HSE06 single point, 2 runs (48 atoms, 3 k-points, spin-polarised, cell with vacuum): 42 min to 2.5 h each on 16 vCPUs (AMD EPYC).", "HSE06 single point (72 atoms, 3 k-points, spin-polarised, cell with vacuum): 5.3 h on 32 vCPUs (Intel Xeon).", "r²SCAN+U single point, with its SCF unconverged (72 atoms, 8 k-points, spin-polarised, cell with vacuum): 34 min on 16 vCPUs (Intel Xeon).", "r²SCAN+U single point (72 atoms, 8 k-points, spin-polarised, cell with vacuum): 2.8 h on 32 vCPUs (Intel Xeon).", "HSE06 single point, with its SCF unconverged, 3 runs (48 atoms, 3 k-points, spin-polarised, cell with vacuum): 8.9 to 14 min each on 16 vCPUs, summing to 34 min.", "HSE06 single point, with its SCF unconverged (72 atoms, 3 k-points, spin-polarised, cell with vacuum): 14 min on 32 vCPUs (Intel Xeon).", "r²SCAN+U relaxation in a fixed cell, with its SCF unconverged (72 atoms, 3 k-points, spin-polarised, cell with vacuum): 16 min on 16 vCPUs (Intel Xeon).", "r²SCAN+U relaxation in a fixed cell (72 atoms, 3 k-points, spin-polarised, cell with vacuum, 14 steps): 4.7 h on 32 vCPUs (Intel Xeon).", "HSE06 single point, unfinished (72 atoms, 3 k-points, spin-polarised, cell with vacuum): 5.0 h on 32 vCPUs (Intel Xeon).", "Together these used 732 vCPU-hours.", "These runs were for 6 cuts of its faces together."]}}